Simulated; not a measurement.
{"formula": "Cd2P3I", "space_group": "C2/c", "property": "Bader charges", "method": {"name": "r²SCAN, with Bader's analysis of the density", "program": "our DFT code", "known_error": "In our tests on over 100 crystals, our DFT code's and VASP's mean charges of an element differed by 0.01 e in the median, and by about 0.3 e at most, in perchlorates, where our DFT code's match a calculation with all the electrons."}, "notes": ["A Bader charge is not an oxidation state: in a salt it's usually smaller, and in an alloy it also counts how the atoms share the space.", "Our own script averages the atoms' charges, and gives any maximum of the density on a bond between two like atoms of a non-metal or metalloid to those atoms.", "The values leave out spin–orbit coupling.", "The remaining notes are on the crystal's structure and ground state.", "A measured crystal that otherwise matches it is reported with a distortion to a lower symmetry, which the calculated one lacks.", "The gap in r²SCAN is typically 20 to 30% too narrow, by our tests."], "structure": {"cell": {"a": 8.32, "b": 9.355, "c": 7.581, "beta": 99.5}, "sites": [["Cd", "8f", 0.2485, 0.1422, 0.221], ["P", "4e", 0, 0.305, 0.25], ["P", "8f", 0.1105, 0.4545, 0.461], ["I", "4e", 0, 0.8788, 0.25]], "relaxed_in": "r²SCAN", "starting_structure": "a measured one from the Crystallography Open Database"}, "values": {"mean_charges_e": {"Cd": 0.72, "P": -0.3, "I": -0.54}, "mean_basin_volumes_Å3": {"Cd": 20.3, "P": 21.7, "I": 39.8}}, "ground_state": {"method": "r²SCAN", "program": "our DFT code", "energy_above_hull_meV_per_atom": 4, "magnetic_order": "none"}, "notes_on_the_results": {"notes": ["The remaining notes are on the crystal's structure and ground state.", "The crystal's relaxation began in space group Cc with 12 atoms in the primitive cell, and ended within 0.03 Å of the higher symmetry of space group C2/c."]}, "run_times": {"this_property": ["Our DFT code, r²SCAN single point with Bader charges (12 atoms, 147 k-points): 38 s on 4 vCPUs (AMD EPYC)."]}}